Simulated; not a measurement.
{"formula": "Na2Ca3PaTe6", "space_group": "C2/m", "property": "effective masses", "method": {"name": "r²SCAN+rVV10 without spin–orbit coupling or phonons, as the bare bands' conductivity masses, averaged over each edge's carriers at 300 K", "program": "The DFT code and BoltzTraP2 26.3.1"}, "notes": ["A carrier's mass is the harmonic mean over directions.", "The distance to the next band is the least at one k-point, among the states within 0.1 eV of the edge.", "The moments are held in their order, which a real crystal may have lost at 300 K. Another order, even of nearly the same energy, can halve or double a heavy mass.", "Values are capped at 50 mₑ. A heavier mass is only rough, and the interpolation's noise can make it far too light.", "In reality an actinide's 5f bands are much changed by spin–orbit coupling and by correlation, which are left out, so the figures for any edge that is made of them are only a rough guide.", "The remaining notes are on the crystal's structure and ground state.", "Few compounds of Pa have been made, so a missing competing phase is likelier than usual.", "A partly filled 5f shell has several states in r²SCAN, and a calculation can end in one that is up to 0.1 eV per atom above the lowest, with another gap and another ranking of the magnetic orders.", "With moments on an open 5f shell, the gap in r²SCAN+rVV10 was typically one to two thirds of HSE06's in our tests, both without spin–orbit coupling, which may narrow them.", "With spin–orbit coupling a gap in r²SCAN+rVV10 is usually too narrow, so it needn't be nearer the real one than the gap without.", "r²SCAN+rVV10 can choose the wrong magnetic order, or give one to a crystal that really has none."], "caution": "Some of these results are doubtful; see the notes after them.", "structure": {"cell": {"a": 7.787, "b": 13.471, "c": 7.733, "beta": 109.62}, "sites": [["Na", "4g", 0, 0.1662, 0], ["Ca", "2c", 0, 0, 0.5], ["Ca", "4h", 0, 0.3314, 0.5], ["Pa", "2b", 0, 0.5, 0], ["Te", "4i", 0.2599, 0, 0.2467], ["Te", "8j", 0.2449, 0.3382, 0.25]], "relaxed_in": "r²SCAN+rVV10", "starting_structure": "a calculated one from the Alexandria database"}, "values": {"electron_mass_mₑ": 11, "electron_masses_by_direction_mₑ": {"at 19° from the normal to the bc plane": 8.4, "along b": 8.7, "at 19° from c": 21}, "electron_density_of_states_mass_mₑ": 6.9, "effective_density_of_conduction_states_at_300_K_per_cm3": 4.5e+20, "distance_to_the_next_conduction_band_of_its_spin_eV": 0.01, "hole_mass_mₑ": "over 50", "hole_masses_by_direction_mₑ": {"along a": "over 50", "along b": "over 50", "normal to the ab plane": "over 50"}, "hole_density_of_states_mass_mₑ": 20, "effective_density_of_valence_states_at_300_K_per_cm3": 2.2e+21, "distance_to_the_next_valence_band_of_its_spin_eV": 0.88}, "ground_state": {"method": "r²SCAN+rVV10", "program": "dft", "energy_above_hull_meV_per_atom": 9, "magnetic_order": "antiferromagnetic"}, "notes_on_the_results": {"notes": ["Holes: 470 mₑ along a, 530 along b and 3700 normal to the ab plane, with a harmonic mean of 700. Their density-of-states mass, with all bands and valleys, is 19.6 mₑ. At the edge's own wavevector, the next band of its spin lies 0.88 eV lower. Among the states within 0.1 eV of the edge, that vertical distance is no smaller.", "HSE06 puts a band edge in another valley, so the masses may differ from these.", "The gap of these bands, 1.00 eV, is well under HSE06's, 2.25, so their edges may be other states than the real ones, or have other shapes.", "The magnetic cell is twice as large as the crystal's primitive cell. That folds the bands, so the next band can be the same one, brought from another wavevector.", "The remaining notes are on the crystal's structure and ground state.", "The ground state's moments on protactinium are the spins alone, without the orbital moments that spin–orbit coupling brings. The real moments on protactinium, and their order, may be quite different, or they may vanish.", "The spins lie 7.7 Å or more apart and hardly couple, so they would be paramagnetic at all but the lowest temperatures.", "The ground state's band edges weren't searched for again with spin–orbit coupling, so its gap with that may be too wide."], "on_the_method": {"known_error": "We have no test on magnets or on bands as narrow as its electrons' and holes', whose masses depend strongly on the functional, and whose real carriers often hop as small polarons."}}, "run_times": {"this_property": ["r²SCAN+rVV10 single point with band energies, 6 runs (24 atoms, 60 k-points, spin-polarised): from 44 s (bands at 1 k-point) to 6.7 min (bands at 320 k-points) on 16 vCPUs (Intel Xeon), summing to 25 min.", "BoltzTraP2, band interpolation and Boltzmann transport (24 atoms, 12 bands, 286 irreducible k-points): 5 s on 4 vCPUs (AMD EPYC).", "Together these used 6.6 vCPU-hours."]}}